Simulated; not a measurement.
{"formula": "La2Ir3GaGe4", "space_group": "P-4m2", "property": "optical response and colour of a metal", "method": {"name": "r²SCAN", "program": "dft", "known_error": "In our tests on 21 metals, its reflectance near 633 nm missed the measured one by 4 percentage points in the median, but by 19 to 28 in copper, TiN and AuAl₂, and in an earlier test by 38 in VN."}, "notes": ["The spectrum is that of independent particles, without local fields or spin–orbit coupling. The free electrons' damping isn't calculated, but taken as 0.1 eV. The transitions between bands are smeared by 0.1 eV, and their lifetimes, which would smooth peaks and dips, are left out.", "A reflectance is a flat surface's at normal incidence, and the colour is that of its mirror reflection in daylight. They and ε are means over polarisations. The film is free-standing and has that mean ε, and the sunlight is AM1.5G. The sphere is far smaller than the wavelength, and a value for a range is a mean over photon energy.", "r²SCAN misplaces the f levels of La, so the transitions from or to them are unreliable.", "The lowest plasmon is taken as the first energy at which ε₁ rises through zero with an ε₂ under 2, or under 5 if that zero is sharp. The strongest peak of energy loss can lie far higher. Over 8 eV ε₁ often grazes zero, so the plasmon can be many eV wide, and another zero could have counted. Its energy hasn't been tested against measurement."], "structure": {"cell": {"a": 4.342, "c": 10.156}, "sites": [["La", "2g", 0, 0.5, 0.2546], ["Ir", "1a", 0, 0, 0], ["Ir", "2g", 0, 0.5, 0.6202], ["Ga", "1b", 0.5, 0.5, 0], ["Ge", "1c", 0.5, 0.5, 0.5], ["Ge", "1d", 0, 0, 0.5], ["Ge", "2g", 0, 0.5, 0.8605]], "relaxed_in": "r²SCAN", "starting_structure": "a calculated one from the Alexandria database"}, "values": {"unscreened_plasma_energy_of_free_electrons_eV": 4.15, "least_unscreened_plasma_energy_over_polarisations_eV": 2.34, "polarisation_of_plasmon_and_onset": "across c", "lowest_plasmon_eV": 15.88, "interband_onset_eV": null, "reflectance_percent": {"450 nm": 43, "550 nm": 44, "633 nm": 53, "650 nm": 54}, "permittivity_at_633_nm": {"ε1": -3.2, "ε2": 13}, "interband_ε2": {"0.5 eV": 62, "0.75 eV": 40, "1 eV": 26, "1.25 eV": 32, "1.5 eV": 23, "2 eV": 13, "3 eV": 12, "5 eV": 9.8}, "plasmonic_quality_−ε1/ε2_at_633_nm": 0.24, "colour_CIELAB": {"L*": 73, "a*": 5, "b*": 3, "C*": 6}, "sunlight_absorbed_by_an_opaque_piece_percent": 43, "daylight_through_a_10_nm_film_percent": 35, "width_of_hyperbolic_range_eV": 0.0, "absorption_of_a_small_sphere_in_water_um2_per_um3": {"400 to 700 nm": 19, "700 to 1350 nm": 5.7}, "mean_interband_ε2_from_800_to_2500_nm": 34}, "ground_state": {"method": "r²SCAN", "program": "dft", "energy_above_hull_meV_per_atom": 79, "magnetic_order": "none"}, "notes_on_the_results": {"notes": ["The free electrons' plasma energy is 4.15 eV (4.8 across c and 2.3 along c). The plasmon is given for light polarised across c, where the crystal conducts best. That polarisation's ε₁ first rises through zero at 2.21 eV, but with an ε₂ of 11 that is too damped to count as a plasmon. The lowest zero that is sharp, or has little loss, is the plasmon at 15.88 eV.", "For light polarised across c, the ε₂ of the transitions between bands is already over 1 at 0.3 eV, the lowest energy that is looked at, so no onset is given. A clear window, in which it stays under 1 just above the plasmon, is looked for only where the plasmon lies under 5 eV.", "At 633 nm, depending on the polarisation, it reflects 52% across c and 54% along c, a contrast of 2 points.", "The absorption of a small sphere of it in water has no strong, clear peak between 0.5 and 5 eV, but rises to 49 μm² per μm³ by 5 eV. The sphere's plasmon needs ε₁ near −3.5 and a small ε₂.", "From 0.71 eV to 1.34 eV, ε₁ is negative for one polarisation and positive for another, and that is the widest of several such stretches. But to count as hyperbolic it has to be larger in size than ε₂ in both, and no such range is 0.05 eV wide. Within that stretch it comes nearest at 1.07 eV, where ε is −17 + 25i across c and 20 + 29i along c."]}, "run_times": {"this_property": ["r²SCAN single point with independent-particle optics (10 atoms, 294 k-points, 147-point k-mesh for the optics, 169 bands, k·p interpolation between the k-points): 84 s on 4 vCPUs (AMD EPYC)."]}}